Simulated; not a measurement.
{"formula": "V4GaSnC2", "space_group": "P-6m2", "property": "Bader charges", "method": {"name": "r²SCAN, with Bader's analysis of the density", "program": "our DFT code", "known_error": "In our tests on over 100 crystals, our DFT code's and VASP's mean charges of an element differed by 0.01 e in the median, and by about 0.3 e at most, in perchlorates, where our DFT code's match a calculation with all the electrons."}, "notes": ["A Bader charge is not an oxidation state: in a salt it's usually smaller, and in an alloy it also counts how the atoms share the space.", "Our own script averages the atoms' charges, and gives any maximum of the density on a bond between two like atoms of a non-metal or metalloid to those atoms.", "Electrons between the atoms, as in an electride, count as an atom's unless the density has a maximum there.", "The values leave out spin–orbit coupling.", "The remaining notes are on the crystal's structure and ground state.", "r²SCAN puts grey tin, the reference for Sn, about 0.1 eV per atom too far below white tin, the metal (against the real difference in Mehl et al., arXiv:2010.07168). So a metal's formation energy can be about 0.1 eV too high for each Sn atom, as our fit to measured intermetallics also finds, with a wide scatter. That changes its energy above the hull only where elemental Sn is a competing phase."], "caution": "The crystal's structure or ground state is in some doubt; see the notes after the results.", "structure": {"cell": {"a": 3.005, "c": 12.846}, "sites": [["V", "2g", 0, 0, 0.3249], ["V", "2h", "1/3", "2/3", 0.1604], ["Ga", "1a", 0, 0, 0], ["Sn", "1d", "1/3", "2/3", 0.5], ["C", "2i", "2/3", "1/3", 0.2428]], "relaxed_in": "r²SCAN", "starting_structure": "a calculated one, made by putting other elements into a structure from the Materials Project or the Crystallography Open Database and relaxing it with the learned potential PET-OMat"}, "values": {"mean_charges_e": {"V": 1.23, "Ga": -0.65, "Sn": -0.61, "C": -1.82}, "mean_basin_volumes_Å3": {"V": 9.5, "Ga": 18.5, "Sn": 21.7, "C": 11.0}}, "ground_state": {"method": "r²SCAN", "program": "our DFT code", "energy_above_hull_meV_per_atom": 46, "magnetic_order": "antiferromagnetic", "kind_of_order_is_decided_in_this_method": false}, "notes_on_the_results": {"notes": ["The remaining notes are on the crystal's structure and ground state.", "The magnetic order is undecided, since the lowest states are too close to rank with confidence. DFT often gives a metal weak moments that the real one lacks, so this one's may not be real."]}, "run_times": {"this_property": ["Our DFT code, r²SCAN single point with Bader charges (16 atoms, 512 k-points, spin-polarised): 92 s on 16 vCPUs (AMD EPYC)."]}}